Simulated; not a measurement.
{"formula": "GaRhO4", "space_group": "P2_1/c", "property": "plasma frequency and Fermi velocity", "method": {"name": "r²SCAN", "program": "The DFT code and BoltzTraP2 26.3.1", "known_error": "In our tests on 28 metals, its plasma frequencies missed the measured ones by 13% in the median and were mostly too high, most of all in the magnets Fe and FeSn, at 1.7 and 2.6 times the measured."}, "notes": ["BoltzTraP2 interpolated the bands from 4774 irreducible k-points. The sums over the Fermi surface are at 300 K, without spin–orbit coupling. The plasma frequency is Drude's, unscreened. All electrons are taken to have one mean free path λ, which isn't calculated. Correlations that make electrons heavier are left out.", "These are the figures of the magnetic order that is given, and can change much with that order.", "The remaining notes are on the crystal's structure and ground state.", "Without a U, r²SCAN can turn an insulating oxide or halide with moments into a metal.", "r²SCAN can give a metal moments that are too large, or that the real one lacks, and can choose the wrong order."], "caution": "Some of these results are doubtful; see the notes after them.", "values": {"plasma_frequency_eV": 0.9, "rms_fermi_velocity_1e5_m_per_s": 1.82, "resistivity_times_mean_free_path_1e-16_ohm_m2": 120, "lowest_plasma_frequency_eV": 0.5, "highest_plasma_frequency_eV": 1.17, "resistivity_times_mean_free_path_along_best_axis_1e-16_ohm_m2": 77.9, "resistivity_times_mean_free_path_along_worst_axis_1e-16_ohm_m2": 292}, "structure": {"cell": {"a": 5.465, "b": 4.495, "c": 5.409, "beta": 112.3}, "sites": [["Ga", "2a", 0, 0, 0], ["Rh", "2d", 0.5, 0, 0.5], ["O", "4e", 0.155, 0.1909, 0.3477], ["O", "4e", 0.3497, 0.7023, 0.6571]], "relaxed_in": "r²SCAN", "starting_structure": "a calculated one from the Alexandria database"}, "ground_state": {"method": "r²SCAN", "program": "dft", "energy_above_hull_meV_per_atom": 96, "magnetic_order": "antiferromagnetic"}, "notes_on_the_results": {"notes": ["The plasma frequency is 1.17 eV along b, 0.89 at 5° from c and 0.50 at 5° from the normal to the bc plane, with a root mean square of 0.90. On their own k-mesh, these sums have 0.095 states per eV and atom at the Fermi level.", "The resistivity times λ is 77.9 × 10⁻¹⁶ Ω m² along b, 115 at 4° from c and 292 at 4° from the normal to the bc plane, with a harmonic mean of 120.", "In this method it has few carriers, whose number rests on a slight overlap of the bands, so these figures are only rough.", "The remaining notes are on the crystal's structure and ground state.", "The ground state leaves out spin–orbit coupling, which is strong on Rh, and can change or remove the moments, and with them the order and any gap."]}, "run_times": {"this_property": ["r²SCAN single point with band energies, 22 runs (24 atoms, 360 k-points, spin-polarised): from 49 s (bands at 320 k-points) to 3.5 min (bands at 477 k-points) on 16 vCPUs, summing to 30 min.", "BoltzTraP2, band interpolation and Boltzmann transport, 4 runs (24 atoms, 14 bands): from 4 s (95 irreducible k-points) to 19 s (1,744 irreducible k-points) on 4 vCPUs (AMD EPYC), summing to 32 s.", "BoltzTraP2, band interpolation and Boltzmann transport (24 atoms, 14 bands, 4,774 irreducible k-points): 59 s on 32 vCPUs (AMD EPYC).", "Together these used 8.7 vCPU-hours."]}}